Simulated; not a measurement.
{"formula": "Zr6MoTe2", "space_group": "P-62m", "property": "magnetic ordering temperature, exchange couplings and magnons", "method": {"name": "r²SCAN linear response, with a classical Monte Carlo", "program": "The DFT code and UppASD 6.0.2"}, "notes": ["The spins are turned slightly, with all the electrons free to relax, and the energy is mapped on E = −Σ J e·e over pairs of unit vectors, so a positive J favours parallel spins.", "The Curie–Weiss temperature is much rougher than an ordering temperature, and can have the wrong sign where couplings compete.", "A coupling's neighbours are the number of such pairs that an atom of its first site has, on average.", "An element's sites are numbered as they come in the structure.", "The values leave out spin–orbit coupling."], "caution": "Some of these results are doubtful; see the notes after them.", "structure": {"cell": {"a": 7.899, "c": 3.664}, "sites": [["Zr", "3f", 0.4052, 0, 0], ["Zr", "3g", 0.7496, 0, 0.5], ["Mo", "1a", 0, 0, 0], ["Te", "2d", "1/3", "2/3", 0.5]], "relaxed_in": "r²SCAN", "starting_structure": "a calculated one from the Open Quantum Materials Database"}, "values": {"curie_temperature_K": 32, "mean_field_temperature_K": 39, "curie_weiss_temperature_K": 39, "model_keeps_the_order": true, "magnon_bandwidth_meV": 28, "mean_spins_with_what_they_induce_μB": {"Mo": 1.06}, "chief_couplings": [{"pair": "Mo–Mo", "distance_Å": 3.66, "neighbours": 2, "J_meV": 2.42}, {"pair": "Mo–Mo", "distance_Å": 7.33, "neighbours": 2, "J_meV": 0.52}, {"pair": "Mo–Mo", "distance_Å": 7.9, "neighbours": 6, "J_meV": 0.05}, {"pair": "Mo–Mo", "distance_Å": 8.71, "neighbours": 12, "J_meV": 0.09}, {"pair": "Mo–Mo", "distance_Å": 10.77, "neighbours": 12, "J_meV": 0.05}, {"pair": "Mo–Mo", "distance_Å": 10.99, "neighbours": 2, "J_meV": 0.17}, {"pair": "Mo–Mo", "distance_Å": 13.54, "neighbours": 12, "J_meV": 0.05}]}, "ground_state": {"method": "r²SCAN", "program": "dft", "energy_above_hull_meV_per_atom": 41, "magnetic_order": "ferromagnetic", "kind_of_order_is_decided_in_this_method": false}, "notes_on_the_results": {"notes": ["No d or f shell in it has a moment of over 0.25 μB, so the model takes the atoms with the largest moments for its spins. Such moments needn't act as rigid spins, so its temperatures may be far off.", "In this calculation it is a metal. The moment on Zr2 (0.18 μB) counts as induced, and not as a spin. Induced moments are by Hirshfeld's partitioning.", "All of one atom's couplings add up to: Mo +10.2 meV. The model fades them out between 12 and 24 Å, and each sum is of the faded ones, though the chief couplings are given whole.", "In the model this order is stable against every small turn, so no spiral, canting or other order lies lower.", "Moments this small change their size as they turn, which the model leaves out, so the temperatures may be wrong by a factor of two or more.", "The magnons are from linear spin-wave theory without anisotropy, and the stiffness D of ħω = Dq² is 235 meV Å², the geometric mean of three principal values that run from 170 to 430. That is an exchange stiffness A of 0.51 pJ/m. But the long waves depend too much on distant couplings for that to be given as a value. The higher magnons would be broadened by the electrons' spin flips. The model holds these small moments at a fixed size, so its magnons may be far off.", "The response is on a k-mesh of 686 points, with a smearing of 0.1 eV.", "A metal's distant couplings converge slowly. In our test on 142 metals of up to 16 atoms, by the force theorem, a k-mesh 1.5 times as fine, with the couplings faded out by 36 Å, changed the mean-field temperature by a median 1%. It changed those stiffnesses and magnon speeds that we would give as values by a median 3%, and one in ten by over 14%, and it reversed the order's stability against small turns in 9 of the metals.", "The remaining notes are on the crystal's structure and ground state.", "The magnetic order is undecided, since the lowest states are too close to rank with confidence. DFT often gives a metal weak moments that the real one lacks, so this one's may not be real."]}, "run_times": {"this_property": ["r²SCAN single point (9 atoms, 128 k-points, spin-polarised, light settings): 16 s on 4 vCPUs (AMD EPYC).", "r²SCAN single point with exchange couplings (9 atoms, 686 k-points, spin-polarised): 15 min on 8 vCPUs (Intel Xeon).", "UppASD, classical Heisenberg Monte Carlo temperature scan with the model's ground state and spin waves (1 spin and 156 couplings per cell, supercells of some thousands of spins): 3.9 min on 2 vCPUs (AMD EPYC).", "Together these used 2.2 vCPU-hours."]}}